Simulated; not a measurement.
{"formula": "TiMnCoSi", "space_group": "F-43m", "property": "lattice thermal conductivity", "of": {"temperature_K": 300}, "method": {"name": "the phonons' Boltzmann equation with three-phonon, four-phonon and isotope scattering, and wave-like tunnelling between branches, on forces from r²SCAN", "program": "The DFT code, phono3py 4.13 and FourPhonon 1.3, with our own scripts for the force constants", "known_error": "In our test of r²SCAN near 300 K on 44 crystals that are bonded in three dimensions, it lay typically 13% above single crystals' measured values and 50% above polycrystals', and one in ten was off by a factor of 2."}, "notes": ["The conductivity is a mean over directions, for the perfect lattice as it is at 0 K, whether or not that survives to this temperature.", "The force constants were fitted to the forces in 84 randomly displaced supercells, with Born charges found by perturbation theory with r²SCAN.", "The strongest bonds set the cubic forces' share, which says little of a loosely held atom.", "The carriers' medians are weighted by the heat that each mode carries, and that of the free path needn't be the product of the other two. These medians follow whichever modes still carry the heat, so more scattering can raise them.", "Branches are counted from the lowest at each wavevector.", "The phonons' mesh has 3,375 wavevectors, and a listed mode's share of the heat is that of all its equivalent wavevectors together. The modes nearest Γ also stand for the longer waves that the mesh misses, so their shares, and those of the lowest frequencies, depend on the mesh.", "The grains' walls are taken to scatter every phonon.", "The crystal is taken as perfectly ordered, and any mixing of its elements on one kind of site, as in a solid solution, would usually lower the conductivity, and greatly if their masses differ widely.", "Wavevectors q are in the reciprocal axes of the conventional cell.", "The remaining notes are on the crystal's structure and ground state.", "r²SCAN puts the magnetic metals Cr, Fe and Co too low in energy beside many of their compounds, so one that has been made can seem unstable, most of all where that element is among its competing phases.", "In an intermetallic compound, boride, carbide or silicide of a transition metal, the gap in r²SCAN can be too wide as well as too narrow."], "structure": {"cell": {"a": 5.677}, "sites": [["Ti", "4a", 0, 0, 0], ["Mn", "4c", 0.25, 0.25, 0.25], ["Co", "4d", 0.75, 0.75, 0.75], ["Si", "4b", 0.5, 0.5, 0.5]], "relaxed_in": "r²SCAN", "starting_structure": "a calculated one from the Open Quantum Materials Database"}, "values": {"conductivity_W_per_m_K": 56, "isotopically_pure_conductivity_W_per_m_K": 62, "conductivity_in_100_nm_grains_W_per_m_K": 35, "frequency_below_which_heat_is_carried_in_100_nm_grains_cm-1": {"50%": 207, "90%": 309}, "percent_of_heat_by_the_lowest_three_branches_in_100_nm_grains": 64, "lattice_thermal_diffusivity_mm2_per_s": 18, "isochoric_heat_capacity_MJ_per_m3_K": 3.09, "heat_carriers": {"median_free_path_nm": 42, "median_speed_km_per_s": 3.5, "median_lifetime_ps": 15, "percent_of_heat_capacity_that_carries_half_the_heat": 8.6}, "frequency_below_which_heat_is_carried_cm-1": {"50%": 193, "90%": 301}, "percent_of_heat_by_frequency_cm-1": {"0 to 50": 4, "50 to 100": 11, "100 to 150": 15, "150 to 200": 23, "200 to 250": 21, "250 to 300": 16, "300 to 350": 7, "over 350": 3}, "percent_of_heat_by_branch": {"1": 20, "2": 22, "3": 29, "4": 5, "5": 6, "6": 5, "7 to 12": 14}, "modes_that_carry_the_most_heat": [{"branch": 3, "at": "q = (1/15, 1/15, 1/15)", "equivalent_wavevectors": 8, "frequency_cm-1": 54, "speed_km_per_s": 7.8, "lifetime_ps": 50, "percent_of_heat": 2.1}, {"branch": 3, "at": "q = (1/3, 1/5, 1/15)", "equivalent_wavevectors": 48, "frequency_cm-1": 173, "speed_km_per_s": 6.3, "lifetime_ps": 17, "percent_of_heat": 1.7}, {"branch": 3, "at": "q = (1/5, 1/15, 1/15)", "equivalent_wavevectors": 24, "frequency_cm-1": 102, "speed_km_per_s": 7.5, "lifetime_ps": 18, "percent_of_heat": 1.6}, {"branch": 2, "at": "q = (1/15, 1/15, 1/15)", "equivalent_wavevectors": 8, "frequency_cm-1": 32, "speed_km_per_s": 4.7, "lifetime_ps": 91, "percent_of_heat": 1.4}, {"branch": 1, "at": "q = (1/15, 1/15, 1/15)", "equivalent_wavevectors": 8, "frequency_cm-1": 32, "speed_km_per_s": 4.7, "lifetime_ps": 91, "percent_of_heat": 1.4}, {"branch": 3, "at": "q = (2/5, 4/15, 2/15)", "equivalent_wavevectors": 48, "frequency_cm-1": 208, "speed_km_per_s": 5.2, "lifetime_ps": 19, "percent_of_heat": 1.3}, {"branch": 3, "at": "q = (7/15, 1/5, 1/15)", "equivalent_wavevectors": 48, "frequency_cm-1": 213, "speed_km_per_s": 4.9, "lifetime_ps": 20, "percent_of_heat": 1.3}, {"branch": 3, "at": "q = (2/15, 0, 0)", "equivalent_wavevectors": 6, "frequency_cm-1": 63, "speed_km_per_s": 8.0, "lifetime_ps": 38, "percent_of_heat": 1.1}], "heat_capacity_weighted_anharmonic_linewidth_percent_of_frequency": 0.19, "cubic_forces_at_classical_thermal_displacements_percent_of_harmonic": 9, "four_phonon_percent_of_heat_carrying_phonons_scattering": 8, "tunnelling_percent_of_conductivity": 0}, "ground_state": {"method": "r²SCAN", "program": "dft", "energy_above_hull_meV_per_atom": 65, "magnetic_order": "none"}, "notes_on_the_results": {"notes": ["The conductivity would be 11% higher without four-phonon scattering, and 3% lower in the relaxation-time approximation.", "Our own correction for the longest sound waves, which phono3py's mesh samples poorly, gives 4% of the conductivity.", "By the fitted force constants, the lowest optical mode at Γ is 295 cm⁻¹, with 59% of its kinetic energy on Co and 34% on Ti; and the lowest mode of the waves that double the cell, at L, is 193 cm⁻¹, moving the atoms mostly across the wavevector, with 46% of its kinetic energy on Co, 36% on Ti and 18% on Mn. A mode can be low because its atoms are heavy, so these shares needn't show which atom is held most loosely.", "A separate calculation of its harmonic spectrum, by frozen waves, found no imaginary mode at its own wavevectors."]}, "run_times": {"this_property": ["Drawing of randomly displaced supercells: 1 s on 4 vCPUs (AMD EPYC).", "r²SCAN single point, 84 runs: from 11 s (16 atoms, 3×3×3 k-mesh) to 30 s (32 atoms, 18 k-points) on 4 vCPUs (AMD EPYC), summing to 28 min.", "r²SCAN single point, 4 runs (32 atoms): from 13 s (36 k-points) to 22 s (48 k-points) on 16 vCPUs (AMD EPYC), summing to 72 s.", "r²SCAN DFPT permittivity and Born charges with their ground state (4 atoms, 9×9×9 k-mesh, further k-points of its own for the field's response): 14 s on 4 vCPUs (AMD EPYC).", "phono3py and FourPhonon, phonon Boltzmann transport with three-phonon scattering and randomly sampled four-phonon processes, after a fit of force constants to given forces (4 atoms, 3,375 three-phonon q-points): 97 s on 16 vCPUs (AMD EPYC).", "Together these used 2.6 vCPU-hours."]}}